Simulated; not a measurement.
{"formula": "HfMnFe4", "space_group": "F-43m", "property": "relaxed structure and formation energy", "method": {"name": "r²SCAN", "program": "dft", "known_error": "On magnetic metals in our tests, it missed measured formation enthalpies by 0.08 eV per atom and volumes by 2% on average. Its competing phases and elements may have used any of our builds. Put on one zero, their energies agreed within 0.13 meV per atom in nine of ten, but about one magnetic run in fifty ended in another state."}, "notes": ["A learned potential took the relaxation's first steps, and DFT finished it. No distortion of lower symmetry was looked for, except any that an order of spins or orbitals brings, so the crystal may be unstable against one.", "In our tests the cohesive energies of 22 transition metals missed by 0.4 eV per atom on average, and a compound carries its elements' errors in proportion.", "The states at the Fermi level are averaged over about 0.1 eV.", "Our list of phases has no other structure of this formula, so none was compared.", "r²SCAN puts the magnetic metals Cr, Fe and Co too low in energy beside many of their compounds, so one that has been made can seem unstable, most of all where that element is among its competing phases. In our tests, the formation energies of CoSb, Co₂P, Zr₂Co, HfCo₂, FeGe, FeSi and Cr₃Si lay about 0.1 to 0.2 eV per atom above measured ones, but those of Pt's alloys with Cr or Fe (CrPt₃, FePt, FePt₃ and Fe₃Pt) lay about as far below.", "r²SCAN can give a metal moments that are too large, or that the real one lacks, and can choose the wrong order."], "structure": {"cell": {"a": 6.848}, "sites": [["Hf", "4a", 0, 0, 0], ["Mn", "4c", 0.25, 0.25, 0.25], ["Fe", "16e", 0.6243, 0.6243, 0.6243]], "relaxed_in": "r²SCAN", "before_relaxation": {"source": "a calculated one from the Alexandria database", "space_group": "F-43m", "cell": {"a": 6.809}, "sites": [["Hf", "4a", 0, 0, 0], ["Mn", "4c", 0.25, 0.25, 0.25], ["Fe", "16e", 0.6243, 0.6243, 0.6243]]}}, "values": {"formation_energy_eV_per_atom": -0.13, "energy_above_hull_meV_per_atom": 9, "cohesive_energy_eV_per_atom": 4.84, "band_gap_eV": 0.0, "states_at_fermi_level_per_eV_per_atom": 0.61, "unenhanced_sommerfeld_coefficient_mJ_per_K2_per_mol_of_atoms": 1.44, "density_g_per_cm3": 9.45, "volume_Å3_per_atom": 13.38, "magnetic_order": "ferrimagnetic", "kind_of_order_is_decided_in_this_method": true, "net_moment_μB_per_formula_unit": 11.51, "formation_energy_with_spin_orbit_eV_per_atom": -0.133, "band_gap_with_spin_orbit_eV": 0.0, "states_at_fermi_level_with_spin_orbit_per_eV_per_atom": 0.62, "dimensions_of_bonding": 3, "is_polar": false, "nearest_neighbours_Å": {"Fe–Fe": 2.41, "Hf–Fe": 2.84, "Mn–Fe": 2.84}, "neighbours": {"Hf": "12 Fe at 2.84 Å and 4 Mn at 2.97 Å", "Mn": "12 Fe at 2.84 Å and 4 Hf at 2.97 Å", "Fe": "6 Fe (3 at 2.41 and 3 at 2.43 Å), 3 Mn at 2.84 Å and 3 Hf at 2.84 Å [icosahedron]"}, "lowest_mixture_of_other_formulas": [{"formula": "Hf3MnFe8", "space_group": "R3m", "share_of_atoms": 0.667, "formation_energy_eV_per_atom": -0.207, "structure_is_from": "Alexandria"}, {"formula": "Fe", "share_of_atoms": 0.222}, {"formula": "Mn", "share_of_atoms": 0.111}], "energy_above_that_mixture_meV_per_atom": 9}, "notes_on_the_results": {"notes": ["The values with spin–orbit coupling rest on a further run, with no atom moved and the spins started along c. All the others leave it out. The coupling's change in the states at the Fermi level is only rough, above all near a band's edge, since its tetrahedra aren't corrected for the bands' curvature. The states vary steeply with energy near the Fermi level, so their average can be far from the density at that level itself.", "The hull is built from a list of measured and predicted phases of these elements, in the same method. Most of those were relaxed by a learned potential and then loosely by DFT, which in a few left the potential's cell as it was. Where a further search of such a phase's structure and magnetic order ended lower and lowers the hull, that result counts.", "The formation energy is relative to hcp Hf, antiferromagnetic δ-Mn (lower in r²SCAN than its usual form) and ferromagnetic bcc Fe.", "The relaxed crystal is itself among the listed phases, one from Alexandria."]}, "run_times": {"relaxation_and_ground_state": ["The learned potential PET-OMat, first guess at the structure, which DFT may not use (6 atoms): 13 s on 4 vCPUs (Intel Xeon).", "r²SCAN single point, 4 runs (6 atoms, spin-polarised): from 13 s (5×5×5 k-mesh) to 50 s (8×8×8 k-mesh, light settings) on 4 vCPUs, summing to 93 s.", "r²SCAN relaxation, 3 runs (spin-polarised, 6 steps): from 24 s (6 atoms, 8×8×8 k-mesh) to 3.0 min (12 atoms, 256 k-points) on 4 vCPUs (Intel Xeon), summing to 4.4 min.", "r²SCAN relaxation (12 atoms, 256 k-points, spin-polarised, 7 steps): 7 s on one H100 GPU.", "r²SCAN single point, 14 runs (spin-polarised): from 6 s (6 atoms, 8×8×8 k-mesh, light settings) to 81 s (12 atoms, 256 k-points, light settings) on 4 vCPUs, summing to 5.7 min.", "r²SCAN single point (12 atoms, 256 k-points, spin-polarised, light settings): 29 s on 16 vCPUs (AMD EPYC).", "r²SCAN single point with band energies (6 atoms, 10×10×10 k-mesh, bands at 108 k-points, spin-polarised): 31 s on 4 vCPUs (Intel Xeon Platinum 8488C).", "r²SCAN single point with density of states (6 atoms, 6×6×6 k-mesh, 12×12×12 k-mesh for the density of states, spin-polarised): 13 s on 4 vCPUs (AMD EPYC 9R45).", "r²SCAN+SOC single point with density of states (6 atoms, 6×6×6 k-mesh, 12×12×12 k-mesh for the density of states): 3.3 min on 4 vCPUs (Intel Xeon 6975P-C).", "Together these used 72 vCPU-minutes and 7 s of an H100."]}}